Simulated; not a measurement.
{"formula": "In4AsP3", "space_group": "Amm2", "property": "large polarons", "method": {"name": "r²SCAN+rVV10, by Fröhlich's model and Feynman's solution of it, from the band masses, the Born charges and the vibrations at Γ, with the response to a field in r²SCAN", "program": "dft", "known_error": "In our tests on six simple semiconductors and halides, the electrons' coupling lay within 20% of the value that follows from measurements in five (listed by Devreese, arXiv:cond-mat/0004497) and was half of it in CuCl (whose measured phonon we took from memory), and holes, edges of d or f bands and compounds of Pb, Bi or Po weren't tested."}, "notes": ["Spin–orbit coupling is left out. Where an edge is made of the levels of In or As, other than s levels, it can change that carrier's mass severalfold, and the other values change with the mass.", "Masses are in electron masses, at the polar phonons' energy from each band edge, and α is the Fröhlich coupling. The model leaves out short-range forces, which can trap a carrier whatever its α."], "caution": "Some of these results are doubtful; see the notes after them.", "structure": {"cell": {"a": 4.196, "b": 8.392, "c": 11.87}, "sites": [["In", "2a", 0, 0, 0], ["In", "2a", 0, 0, 0.4954], ["In", "4e", 0.5, 0.2456, 0.2437], ["As", "2b", 0.5, 0, 0.8704], ["P", "2b", 0.5, 0, 0.371], ["P", "4d", 0, 0.2493, 0.6208]], "relaxed_in": "r²SCAN+rVV10", "starting_structure": "a calculated one from the Materials Project"}, "values": {"electron_frohlich_coupling": 0.098, "electron_polaron_binding_meV": 3.8, "electron_polaron_mass_m_e": 0.064, "hole_frohlich_coupling": 0.271, "hole_polaron_binding_meV": 11, "hole_polaron_mass_m_e": 0.44, "mean_longitudinal_polar_phonon_meV": 39}, "ground_state": {"method": "r²SCAN+rVV10", "program": "dft", "energy_above_hull_meV_per_atom": 4, "magnetic_order": "none"}, "notes_on_the_results": {"notes": ["ε∞ is 10.27 and ε₀ is 13.2, and 1/ε∞ − 1/ε₀, as a mean over directions, is 0.0214. The longitudinal polar modes that screen most lie between 28 and 41 meV.", "Electrons, at Γ: the conductivity mass is 0.063, and α uses ⟨√m⟩² = 0.060. Summed over the polar modes, α is 0.10, and with a mean phonon of 39 meV the length √(ħ/2mω) is 40.3 Å. The polaron is bound by 3.8 meV, and its mass is 0.064.", "Holes, at Γ: the conductivity mass is 0.42, and α uses ⟨√m⟩² = 0.45, over 3 bands. Summed over the polar modes, α is 0.27, and with a mean phonon of 39 meV the length √(ħ/2mω) is 14.7 Å. The polaron is bound by 10.6 meV, and its mass is 0.44. With the band's anisotropy, the coupling adds to the polaron's mass, to first order, as α = 0.31 would in a round band. By direction and band, the masses run from about 0.053 to 2.4 or more, so one mass stands for them only roughly.", "Each band within 0.12 eV of an edge is calculated out to 0.4 Å⁻¹ from it, and interpolated smoothly between the calculated directions. The conductivity mass is from the carriers' mean squared speed in those bands, by Boltzmann's weights. Their kT is set to two fifths of the phonons' energy, so that a parabolic band's current would be carried at that energy.", "For the coupling and the range of masses, a band is taken as a parabola in each direction, which understates α and the polaron's mass where it flattens further out. Where it doesn't reach the phonons' energy, the parabola is fitted where it comes nearest to that, and is rough. In the coupling, a split-off band counts by its Boltzmann factor at 300 K, or is left out if it's over 0.04 eV away and flat in some direction. A polaron's mass is the conductivity mass times the factor that Feynman's whole solution gives for the ellipsoid that best fits its band.", "With so narrow a calculated gap, ε∞ and a light band's mass can be far off, and the polarons' values with them.", "The remaining notes are on the crystal's structure and ground state.", "At its size, the gap in r²SCAN+rVV10 is typically 20 to 40% too narrow, by our tests, and can be under half the real one."]}, "run_times": {"this_property": ["r²SCAN+rVV10 finite-difference Γ-point phonons with their ground state (8 atoms, 225 k-points): 3.6 min on 16 vCPUs (AMD EPYC).", "r²SCAN DFPT permittivity and Born charges with their ground state (8 atoms, 225 k-points, 768-point k-mesh for the field's response in a reduced basis): 1.8 min on 16 vCPUs (AMD EPYC).", "r²SCAN+rVV10 single point with band energies, 2 runs (8 atoms, 120 k-points): 22 s (bands at 56 k-points) and 70 s (bands at 169 k-points) on 4 vCPUs (Intel Xeon).", "Together these used 92 vCPU-minutes."]}}